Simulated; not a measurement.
{"formula": "GdIr3B2", "space_group": "P6/mmm", "property": "magnetic moments under pressure", "method": {"name": "r²SCAN, from cells of slightly less and more volume with the shape and atoms relaxed, at 0 K", "program": "dft", "known_error": "In our tests of r²SCAN on three strongly magnetic metals, the net moment's fall with pressure was within 12% of the measured one in two of them, but three times too small in YFe₂, and in 29 crystals whose d ln m/d ln V was 1 or more, another meta-GGA found no magnetic order in half, and typically differed by a factor of two in the rest."}, "notes": ["The values leave out spin–orbit coupling.", "The remaining notes are on the crystal's structure and ground state.", "r²SCAN can choose the wrong magnetic order in a metal."], "caution": "Some of these results are doubtful; see the notes after them.", "structure": {"cell": {"a": 5.612, "c": 2.945}, "sites": [["Gd", "1a", 0, 0, 0], ["Ir", "3g", 0.5, 0, 0.5], ["B", "2c", "1/3", "2/3", 0]], "relaxed_in": "r²SCAN", "starting_structure": "a calculated one from the Materials Project"}, "values": {"log_moment_slope_with_log_volume": null, "hydrostatic_bulk_modulus_GPa": null}, "ground_state": {"method": "r²SCAN", "program": "dft", "energy_above_hull_meV_per_atom": 10, "magnetic_order": "ferromagnetic", "kind_of_order_is_decided_in_this_method": false}, "notes_on_the_results": {"notes": ["Under pressure the cell's shape doesn't follow smoothly, so the numbers that follow may be far off, and don't count as results. With 2% less and more volume (steps of 0.02 in ln V), and the shape and atoms relaxed, in the same magnetic order, the pressure changes by +5.47 and −4.99 GPa, which is a bulk modulus of 261 GPa. Each 1% of volume changes a by 0.36% and c by 0.28%. The integral of the spin density's size, which is 1.25 μB per atom, changes by −0.14% when squeezed and by +0.14% when stretched, so d ln m/d ln V is 0.07. The net moment changes by −0.005 and +0.005 μB per formula unit.", "The remaining notes are on the crystal's structure and ground state.", "The magnetic order is undecided, since the lowest states are too close to rank with confidence."]}, "run_times": {"this_property": ["r²SCAN relaxation in a fixed cell, 7 runs (6 atoms, 1,377 k-points, spin-polarised, 1 step): 7 to 10 s each on 16 vCPUs (AMD EPYC), summing to 65 s."]}}